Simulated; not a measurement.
{"formula": "SrTiO3", "space_group": "Pm-3m", "property": "a dopant's or impurity's charge states, levels and formation energy", "of": {"defect": "interstitial As"}, "series": ["Guests between the atoms in SrTiO3 (Pm-3m)", "As between the atoms in different crystals"], "results": {"r²SCAN": {"method": {"name": "r²SCAN supercell at one k-point, searched from several starting structures in PBEsol, corrected for its size, and set against HSE06's band edges, with the energies of the states that are stable or nearly so from a larger supercell of 130 atoms", "program": "VASP 6.6.1 for the supercells and the alignment of the band edges, and our DFT code for the host's permittivities, gap in HSE06 and competing phases, with our own scripts for the search, the relaxations and the size correction", "known_error": "As it's run here, against 10 measured levels of interstitials (all in Si or Ge), this method was 0.08 eV off on average, or 7% of the gap (18% at worst), where guessing mid-gap is 27% off. Any that it didn't find in the gap (2) count as at its edge. That passed our mark. The tests of the method as it's run here weren't blind: the calculation, and our rules for which values count, were refined after results on those cases had been seen, though nothing was fitted to them. Formation energies were checked only for 8 interstitial 3d metals in Si, and were 0.43 eV (16%) from measured ones on average, and mostly too low.", "formation_energies": "They are VASP's, all lowered by 0.23 eV, which is our DFT code's difference from it on single points at a charge of +3, each with its own elements. That is because VASP's PAW files here are lighter. At a charge of +5 the shifted energy still lies about 0.13 eV above our DFT code's."}, "values": {"host_band_gap_in_HSE06_eV": 3.33, "stable_charges": [5, 3, -1], "transition_levels": [{"charges": "+5/+3", "above_valence_band_eV": 1.6, "below_conduction_band_eV": 1.73}, {"charges": "+3/-1", "above_valence_band_eV": 2.98, "below_conduction_band_eV": 0.35}], "formation_energy_with_fermi_level_at_valence_band_top_eV": {"+5": -4.92, "+4": -2.63, "+3": -1.72, "+2": 1.52, "+1": 4.43, "0": 7.52, "-1": 10.21}, "formation_energy_with_fermi_level_in_mid_gap_eV": 3.28, "growth_for_these_energies": {"favours_the_defect": "most", "chemical_potentials_from_elements_at_0_K_eV": {"As": 0.0}, "in_equilibrium_with": ["elemental As"]}, "capture_of_a_carrier": {"charge_before": -1, "captures": "hole", "zero_phonon_line_eV": 2.68, "relaxation_energy_eV": 0.68, "mean_phonon_energy_meV": 65, "huang_rhys_factor": 10.5, "classical_barrier_to_nonradiative_capture_eV": 1.47, "emission_peak_if_radiative_eV": 2.0, "emission_width_at_300_K_eV": 0.54}}, "bader_charges": {"method": "Bader's partition of r²SCAN's density in our DFT code, on VASP's structures and spins, in units of e. They are usually much smaller than formal charges.", "by_the_cell's_charge": {"+5": {"guest": 2.65, "nearest_neighbours": [{"element": "O", "count": 5, "mean_charge": -1.27, "in_the_perfect_crystal": -1.32}]}, "+3": {"guest": 1.69, "nearest_neighbours": [{"element": "O", "count": 4, "mean_charge": -1.29, "in_the_perfect_crystal": -1.32}]}, "−1": {"guest": -0.06, "nearest_neighbours": [{"element": "O", "count": 1, "mean_charge": -1.27, "in_the_perfect_crystal": -1.32}]}}}, "second_code": {"method": "Our DFT code repeated the stable states in r²SCAN as single points on VASP's structures and spins, with its own PAW files and its own energies of the elements. It then searched each for a lower electronic state, with the spin free and the atoms held. The structures, the band edges, any change in a larger supercell and any hydrogen-like estimate are taken from the first calculation, so those aren't checked.", "levels_above_valence_band": {"(+5/+3)": {"VASP_eV": 1.6, "dft_eV": 1.67, "difference_as_percent_of_the_gap": 2.0}, "(+3/−1)": {"VASP_eV": 2.98, "dft_eV": 3.01, "difference_as_percent_of_the_gap": 0.9}}, "formation_energy_from_the_elements_in_mid_gap": {"VASP_eV": 3.52, "dft_eV": 3.28, "difference_as_percent": -6.7}, "search_by_charge": {"+5": "It found no state more than 0.05 eV lower.", "+3": "It found no state more than 0.05 eV lower.", "−1": "It found no state more than 0.05 eV lower."}}, "g0w0": {"method": "Our DFT code ran G₀W₀ from r²SCAN, without spin–orbit coupling, on the host's own cell, with a k-mesh of 4×4×4, and on the defect's closed shells, with the supercell's 60 sites and one k-point. A closed shell's quasiparticle gives the level with the atoms held, and our own code corrects that for the cell's size, taking its charge as a point. VASP's energy of the relaxation that follows is added where an electron leaves, and subtracted where one arrives. A level that takes several electrons at once is the mean of its steps. These levels weren't converged in the cell's size or checked against measurements, and a d or f level can depend strongly on the functional from which G₀W₀ starts.", "host's_gap_eV": 3.41, "levels": {"(+5/+3)": {"r²SCAN's_level_as_percent_of_HSE06's_gap": 48, "no_value_in_G₀W₀": "Some of the charge went to a band."}}}}, "HSE06": {"method": {"name": "HSE06 supercell at one k-point, with the atoms relaxed from where r²SCAN left them after a search in PBEsol, and corrected for its size, with r²SCAN's changes of energy in a larger supercell of 130 atoms", "program": "Our DFT code, after the semilocal runs in VASP 6.6.1, with our own scripts for the search, the relaxations and the size correction", "known_error": "As it's run here, against 9 measured levels of interstitials (all in Si or Ge), this method was 0.13 eV off on average, or 12% of the gap (28% at worst), where guessing mid-gap is 26% off. Any that it didn't find in the gap (2) count as at its edge. That missed our pass mark, since it lacked over a fifth of the levels. It gave no value for 1 more. The tests of the method as it's run here weren't blind: the calculation, and our rules for which values count, were refined after results on those cases had been seen, though nothing was fitted to them."}, "values": {"host_band_gap_eV": 3.33, "stable_charges": null, "transition_levels": [{"charges": "+5/+3", "above_valence_band_eV": 1.72, "below_conduction_band_eV": 1.61}, {"charges": "+3/-1", "above_valence_band_eV": null, "below_conduction_band_eV": null}]}}, "DD-RSH-CAM": {"method": {"name": "DD-RSH-CAM supercell at one k-point, with the atoms relaxed from where r²SCAN left them after a search in PBEsol, and corrected for its size, with r²SCAN's changes of energy in a larger supercell of 130 atoms", "program": "Our DFT code, after the semilocal runs in VASP 6.6.1, with our own scripts for the search, the relaxations and the size correction", "known_error": "As it's run here, against 9 measured levels of interstitials (all in Si or Ge), this method was 0.23 eV off on average, or 20% of the gap (54% at worst), and mostly too high, where guessing mid-gap is 26% off. Any that it didn't find in the gap (2) count as at its edge. That missed our pass mark, since it lacked over a fifth of the levels. It gave no value for 1 more. The tests of the method as it's run here weren't blind: the calculation, and our rules for which values count, were refined after results on those cases had been seen, though nothing was fitted to them."}, "values": {"host_band_gap_eV": 4.27, "stable_charges": [5, 3, -1], "transition_levels": [{"charges": "+5/+3", "above_valence_band_eV": 2.3, "below_conduction_band_eV": 1.96}, {"charges": "+3/-1", "above_valence_band_eV": 3.69, "below_conduction_band_eV": 0.58}]}}}, "agreement": "The functionals r²SCAN and DD-RSH-CAM agree that this defect can turn positive (a donor level) or negative (an acceptor level), and that it is stable at a charge of +5, +3 and −1. A level counts here however deep it is, and needn't dope the crystal. The defect has no settled list of charges in HSE06. Of the levels that can be compared, (+5/+3) differs most: r²SCAN, HSE06 and DD-RSH-CAM put it 48%, 52% and 54% of the way up their gaps, and differ by 6% of the gap. Levels that aren't settled in HSE06 are left out of this comparison, and may differ more. These results aren't independent: the hybrids start from r²SCAN's structures and spins, or from each other's, and try no other charge, and r²SCAN takes HSE06's band edges.", "formation_energy_from_the_elements_in_mid_gap": {"about": "The guest comes from its element at 0 K, and any atom that it replaces returns to its own, so no compound limits their chemical potentials. The Fermi level is in the middle of HSE06's gap, and each method has its own lowest charge there. The elements have r²SCAN's structures and magnetic orders in each method, but for weak moments and moves worth under 0.05 eV, and any change that r²SCAN found in a larger supercell is added in each. Unless it's noted otherwise, the r²SCAN and rev-vdW-DF2 values are VASP's, shifted by our DFT code's difference from it on single points in r²SCAN. The HSE06 value comes from the same code and supercells as its levels, with no dispersion forces. The rev-vdW-DF2 value comes from single points in VASP on r²SCAN's structures and spins, at each charge within 0.5 eV of the lowest in r²SCAN. HSE06's and rev-vdW-DF2's formation energies haven't been checked against measurements. The shift of VASP's values is 0.23 eV downwards.", "r²SCAN": {"program": "VASP, shifted towards our DFT code", "charge": 3, "energy_eV": 3.28}, "HSE06": {"no_value": "It isn't settled in this method."}, "rev-vdW-DF2": {"program": "VASP, shifted towards our DFT code", "charge": 3, "energy_eV": 3.17}, "agreement": {"on_the_sign": "they agree", "spread_eV": 0.11, "spread_as_percent_of_the_mean_size": 3}}, "explaining_quantities": {"about": "These are for the first supercell, and the charges that came out stable, except those whose energy is only an estimate. Each functional relaxes from the last one's structure, and stops once it's predicted to gain under 8 meV more (16 in r²SCAN, after its first step), so distances may be a few hundredths of an Å off its own minimum, or still the last one's. One k-point can split bonds that should be equal, by as much as 6% for a soft centre in a narrow gap, and so a splitting of that size doesn't show a real distortion. A guest's move off its site may be false too. Orbitals are Kohn–Sham ones at the supercell's one k-point, which misses the band edges, and count from that functional's own valence-band top with no correction for the cell's charge, so they aren't transition levels. The nearest atoms needn't all be bonded.", "host_band_edges_on_r²SCAN's_structure_with_the_mean_potentials_aligned": {"r²SCAN": {"valence_band_top_eV": 0.0, "conduction_band_bottom_eV": 2.24}, "HSE06": {"valence_band_top_eV": -0.7, "conduction_band_bottom_eV": 2.63}}, "r²SCAN": {"moments_and_shares": "within VASP's atomic spheres", "by_charge": {"+5": {"nearest_atoms_Å": {"O": [1.68, 1.81, 1.82, 1.82, 1.83]}, "largest_move_of_a_host_atom_Å": 0.78, "the_cell's_moment_μB": 0, "highest_filled_orbital": {"eV": -0.47, "percent_on_the_guest": 0}, "lowest_empty_orbital": {"eV": 2.49, "percent_on_the_guest": 14}}, "+3": {"nearest_atoms_Å": {"O": [1.89, 1.89, 1.89, 1.9]}, "largest_move_of_a_host_atom_Å": 0.95, "the_cell's_moment_μB": 0, "highest_filled_orbital": {"eV": 0.14, "percent_on_the_guest": 23}, "lowest_empty_orbital": {"eV": 2.54, "percent_on_the_guest": 0}}, "-1": {"nearest_atoms_Å": {"O": [1.86, 2.4], "Ti": [2.34, 2.36]}, "largest_move_of_a_host_atom_Å": 0.66, "the_cell's_moment_μB": 0, "highest_filled_orbital": {"eV": 1.71, "percent_on_the_guest": 42}, "lowest_empty_orbital": {"eV": 2.8, "percent_on_the_guest": 0}}}}, "HSE06": {"moments_and_shares": "Hirshfeld's and Voronoi's, in our DFT code", "by_charge": {"+5": {"is_settled": false, "nearest_atoms_Å": {"O": [1.67, 1.79, 1.8, 1.81, 1.81]}, "largest_move_of_a_host_atom_Å": 0.78, "the_cell's_moment_μB": 0, "highest_filled_orbital": {"eV": -0.49, "percent_on_the_guest": 0}, "lowest_empty_orbital": {"eV": 3.77, "percent_on_the_guest": 2}}, "+3": {"is_settled": false, "nearest_atoms_Å": {"O": [1.87, 1.87, 1.87, 1.88]}, "largest_move_of_a_host_atom_Å": 0.97, "the_cell's_moment_μB": 0, "highest_filled_orbital": {"eV": 0.43, "percent_on_the_guest": 30}, "lowest_empty_orbital": {"eV": 3.74, "percent_on_the_guest": 0}}, "-1": {"is_settled": false, "nearest_atoms_Å": {"O": [1.85, 2.47], "Ti": [2.35, 2.37]}, "largest_move_of_a_host_atom_Å": 0.68, "the_cell's_moment_μB": 0, "highest_filled_orbital": {"eV": 2.09, "percent_on_the_guest": 48}, "lowest_empty_orbital": {"eV": 3.95, "percent_on_the_guest": 1}}}}, "DD-RSH-CAM": {"moments_and_shares": "Hirshfeld's and Voronoi's, in our DFT code", "by_charge": {"+5": {"nearest_atoms_Å": {"O": [1.66, 1.77, 1.78, 1.79, 1.79]}, "largest_move_of_a_host_atom_Å": 0.77, "the_cell's_moment_μB": 0, "highest_filled_orbital": {"eV": -0.48, "percent_on_the_guest": 0}, "lowest_empty_orbital": {"eV": 4.72, "percent_on_the_guest": 3}}, "+3": {"nearest_atoms_Å": {"O": [1.86, 1.86, 1.86, 1.87]}, "largest_move_of_a_host_atom_Å": 0.99, "the_cell's_moment_μB": 0, "highest_filled_orbital": {"eV": 0.64, "percent_on_the_guest": 34}, "lowest_empty_orbital": {"eV": 4.67, "percent_on_the_guest": 0}}, "-1": {"nearest_atoms_Å": {"O": [1.83, 2.54], "Ti": [2.35, 2.37]}, "largest_move_of_a_host_atom_Å": 0.7, "the_cell's_moment_μB": 0, "highest_filled_orbital": {"eV": 2.45, "percent_on_the_guest": 50}, "lowest_empty_orbital": {"eV": 4.89, "percent_on_the_guest": 2}}}}}, "structure": {"host": {"relaxed_in": "r²SCAN", "relaxed_by": "our DFT code", "cell": {"a": 3.907}, "sites": [["Sr", "1a", 0, 0, 0], ["Ti", "1b", 0.5, 0.5, 0.5], ["O", "3c", 0, 0.5, 0.5]], "starting_structure": "a measured one from the Crystallography Open Database"}, "defect_in_r²SCAN": {"supercell_vectors_Å": [[3.907, 7.813, 3.907], [3.907, 3.907, -7.813], [-3.907, 7.813, -3.907]], "the_16_nearest_atoms_from_the_guest_by_charge_Å": {"+5": [["O", -0.02, 1.17, 1.21], ["O", -1.34, -1.03, 0.66], ["O", 1.34, 0.68, -1.03], ["O", -1.33, 0.69, -1.04], ["O", 1.36, -1.01, 0.68], ["Sr", 0.01, -1.68, -1.85], ["Ti", 2.2, 0.94, 0.92], ["Ti", -2.2, 0.96, 0.9], ["Sr", -0.02, -1.2, 2.88], ["Sr", -0.04, 2.88, -1.31], ["O", 0.01, -3.35, 0.59], ["O", 0.0, 0.61, -3.42], ["O", 2.11, 2.73, 0.69], ["O", -2.25, 0.74, 2.7], ["O", -2.24, 2.75, 0.69], ["O", 2.24, 0.78, 2.73]], "+3": [["O", 0.65, 0.0, -1.78], ["O", 0.65, 1.78, 0.0], ["O", 0.62, -1.79, 0.01], ["O", 0.61, -0.01, 1.8], ["Sr", -2.53, -0.03, -0.03], ["Sr", 2.74, 0.01, 0.04], ["Ti", 0.33, -2.03, -2.03], ["Ti", 0.36, 2.03, 2.03], ["Ti", 0.34, 2.02, -2.05], ["Ti", 0.36, -2.05, 2.04], ["O", -1.55, -1.84, -1.84], ["O", -1.54, 1.84, -1.87], ["O", -1.53, 1.88, 1.84], ["O", -1.55, -1.94, 1.88], ["O", 2.35, -2.01, -1.97], ["O", 2.38, 1.98, 2.05]], "-1": [["O", 0.01, 1.86, 0.01], ["Ti", -2.0, 1.23, -0.06], ["Ti", 2.03, 1.22, -0.04], ["O", 0.0, -2.4, -0.14], ["O", 2.49, -0.83, -0.07], ["O", -2.49, -0.83, -0.04], ["Sr", 0.04, -0.85, 2.52], ["Sr", -0.04, -0.87, -2.54], ["O", 1.88, 1.21, -2.0], ["O", -1.94, 1.18, -2.03], ["O", 2.06, 1.18, 1.93], ["O", -2.03, 1.26, 1.93], ["Ti", 1.97, -2.6, -0.04], ["Ti", -1.99, -2.6, -0.02], ["O", 1.88, -2.63, 1.92], ["Sr", 0.06, 3.19, 2.01]]}}}, "notes": {"on all the methods": ["The perfect crystal gains by a distortion that a defect or a carrier set off in another calculation, so it is probably unstable at 0 K. These numbers count from the undistorted form, and a state whose cell has taken up that distortion comes out too low.", "Charges from +5 to −3 were calculated, in a supercell of 60 atoms whose images lie 9.6 Å apart. There, at one mean-value k-point, away from Γ, VASP relaxed 121 defect structures with PBEsol, and then, with r²SCAN, the best at each charge that the defect held. A relaxation stops, often at its first step in the second functional, once it is predicted to gain under 4 meV more in the first or 8 meV in the second (16 after its first step), and that gain is counted. One that runs out of steps may have up to 50 meV left. The size correction (after Kumagai and Oba) uses a static permittivity taken as over 200. In our DFT code's perturbation theory with r²SCAN a polar vibration is imaginary, at 91i cm⁻¹, so the crystal has no static permittivity of its own, and that vibration is taken as real and very soft. Of the structures in PBEsol, 84 began from random places, at charges of +5, +4, +3, +2, +1, 0 and −1, and 18 of these came to no usable end. Where PBEsol left other forms near the best there, the lowest few were relaxed in r²SCAN too. Last, eight in PBEsol began from the best structure of a nearby charge. That stage found no clearly lower state that is counted. Since the first supercell's size can decide between close structures, one more of them, at a charge of +5, was relaxed in r²SCAN in a larger one too. No clearly lower state came of that.", "Only its likeliest places and some random ones were calculated, so a lower one may have been missed.", "A guest that takes a host atom's site, and leaves that atom between the others, can count as this defect too, but the search often misses such forms. The values aren't compared with those of the two as separate defects, which may cost less.", "Only the nearest neighbours are listed, so longer bonds may be left out.", "Every value leaves out spin–orbit coupling, which in r²SCAN narrows the host's gap by 0.02 eV (1%).", "The host was relaxed with its symmetry kept. On a coarser k-mesh that both codes took, VASP's gap with the supercell's PAW files differs from our DFT code's in HSE06 by −0.077 eV (−2.3%), and in DD-RSH-CAM by −0.089 eV (−2.1%). The conduction-band bottom is set by our DFT code's gap, so depths below it from VASP's cells would change by as much against VASP's own.", "DD-RSH-CAM's share of exact exchange comes from the electronic permittivity in r²SCAN, and wasn't made self-consistent. Fitted to the screening in the random-phase approximation on r²SCAN's bands, its inverse range is 1.43 Å⁻¹.", "The search can still miss a lower structure. In 91 settled defects of a random sample, twelve further random starting structures at each charge that they held lowered the least energy at some Fermi level by over 0.1 eV in 11, in r²SCAN's first supercell. The median of those falls was 0.4 eV (17% of the gap), and the largest 1.9 eV. Counting unstable charges too, 27 of 424 states fell by over 0.1 eV. This record's values include no such further random structures.", "To scale any error here, 0.1 eV is 3% of this crystal's gap in HSE06. The tests and other runs of ours that the methods' notes cite mostly used earlier builds of the programs."], "on r²SCAN": ["Aligned by the mean electrostatic potential, HSE06's valence-band top lies 0.70 eV below r²SCAN's, and its conduction-band bottom 0.39 eV above r²SCAN's, whose gap is 2.24 eV with the supercell's settings. Unless it is said below, a deep level stays put while those edges move, so its depth changes by that edge's shift.", "With r²SCAN, VASP also relaxed the states that are stable or nearly so in a larger supercell, of 130 atoms whose images lie 12.4 Å apart, and corrected them likewise. That changed their energies by −0.60 eV at +5, −0.05 eV at +4, −0.17 eV at +3, −0.10 eV at +2, −0.11 eV at +1, −0.33 eV at 0 and −0.31 eV at −1. The results include those changes, while the structures and the relaxation that follows a capture are the first cell's. Any other charge takes the change of the nearest one that was repeated. Counting from the valence-band top, the first cell alone gave (+5/+3) at 1.38 eV; (+3/−1) at 3.02 eV. A still larger cell might move (+5/+3) and the formation energy by up to as much again, either way.", "The level (+5/+3) takes more than one electron at once (negative U), and there the charge +4 lies 0.69 eV higher. The level (+3/−1) takes more than one electron at once (negative U), and there the charge +2 lies 0.26 eV higher, +1 lies 0.18 eV higher and 0 lies 0.30 eV higher.", "At a charge of −1, it has 1 O at 1.86 Å. At a charge of +3, it has 4 O at 1.89 Å, and one Sr atom has moved 0.9 Å away from it. At a charge of +5, it has 5 O at 1.68 to 1.83 Å, and one Sr atom has moved 0.8 Å away from it.", "At a charge of +1 it or the atoms near it can rearrange, but the best such structure that was found misses being stable by 0.18 eV where it comes nearest: it has 4 O at 2.10 to 2.14 Å.", "At a charge of −1 the defect can capture a hole from the valence-band top, which frees 2.68 eV. The atoms then move, by 1.9 amu^½ Å in mass-weighted distance, and give 0.68 eV to phonons, so the emission peaks at 2.00 eV. Of that relaxation, 0.35 eV is the correction for the cell's size, mostly for the ions' polarisation beyond it. The motion and its forces are only those within the cell. By the forces that set off that motion, the phonons' mean energy is 65 meV, and so the Huang–Rhys factor is 11. That makes the band 0.50 eV wide at half its height in the cold, and 0.54 eV at 300 K. The two states' parabolas cross 1.5 eV up, which is the classical barrier to capture without light. Any error in HSE06's gap passes into these energies. This capture is at the level (0/−1), 2.68 eV above the valence-band top and 0.65 eV below the conduction-band bottom. That isn't among the levels above, since the state at a charge of 0 misses being stable by 0.30 eV where it comes nearest. In that state, with one unpaired electron and 50% of the atoms' spin on one As, it has 1 O at 1.78 Å. Stiff modes rule the phonons' mean energy, so the Huang–Rhys factor is a lower bound. The hole is taken from its band's edge, though by this method it first traps itself in this crystal, by perhaps 0.15 eV, which would lower the zero-phonon line by as much. In our tests of an earlier version of this method in GaN, emission peaks were 0.15 to 0.9 eV too low, or 4 to 26% of its gap.", "At a charge of +5 the correction for the cell's size is 1.4 eV. It takes the charge as a point, and hasn't been tested here at so high a charge, so what rests on that state is less sure than usual. No sure result came of the search for a distortion that traps an electron at a charge of +1, so a lower state at a charge of 0 may have been missed.", "With the Fermi level less than 0.98 eV above the valence-band top its energy is below zero, so it would form until it had pushed the Fermi level back.", "In such a compound of Ti, HSE06's gap may be too wide as well as too narrow, and the levels' depths err with it. The edges' error also passes into the formation energies of charged states, and of those with a shallow or localised carrier.", "The chemical potentials rest on energies at 0 K in r²SCAN, by our DFT code, of the elements, the host and any competing phases, each relaxed within its symmetry and searched for lower magnetic states in small cells. Those phases were picked from lists of known and predicted crystals by earlier calculations and learned potentials' estimates, so one may have been missed. Unmeasured cells that seem to be only the host with a little of the guest weren't counted."], "on HSE06": ["Our DFT code then relaxed the perfect cell and seven of the defect's structures in HSE06, on the same lattice. The perfect cell's atoms hardly moved. The valence-band top is the perfect cell's highest level, moved by HSE06's step from its k-point to the true top, and the gap of 3.3 eV is HSE06's by our DFT code.", "At each structure's end our DFT code searched for a lower electronic state, with the net spin free. The atoms were held in that search, so it can miss a state that is lower only once they have moved. For the states that count it found none more than 0.03 eV lower.", "With r²SCAN, VASP also relaxed the states that are stable or nearly so in a larger supercell, of 130 atoms whose images lie 12.4 Å apart, and corrected them likewise. That changed their energies by −0.60 eV at +5, −0.05 eV at +4, −0.17 eV at +3, −0.10 eV at +2, −0.11 eV at +1, −0.33 eV at 0 and −0.31 eV at −1. HSE06 wasn't run in that cell, and its energies at those charges are given the same changes. A still larger cell might move a level by up to as much again, either way. Any other charge takes the change of the nearest one that was repeated.", "As the Fermi level rises through the gap, the defect's charge seems to go from +5 to +3, then −1. (+5/+3) lies 1.72 eV above the valence-band top and 1.61 eV below the conduction-band bottom. It takes more than one electron at once (negative U), and there the charge +4 lies 0.87 eV higher. (+3/−1) isn't settled: at a charge of +2, its electron might trap itself in so polar a crystal, and no distortion that would trap it was calculated. Whatever that state's energy, the charges +3 and +1 cross 3.25 eV above the valence-band top and 0.09 eV below the conduction-band bottom. The charge of −1 may not be stable at all, since the state at a charge of +2 may lie lower.", "Counting from the valence-band top, the study from r²SCAN's energies, in the same gap, has (+5/+3) at 1.60 eV; (+3/−1) at 2.98 eV.", "At a charge of −1, it has 1 O at 1.85 Å. At a charge of +3, it has 4 O at 1.87 Å, and one Sr atom has moved 1.0 Å away from it. At a charge of +5, it has 5 O at 1.67 to 1.81 Å, and one Sr atom has moved 0.8 Å away from it.", "At a charge of +1 it can rearrange, but the best such structure that was found misses being stable by 0.25 eV where it comes nearest: it has 4 O at 2.10 to 2.13 Å, and 2 Sr atoms have moved 0.7 Å away from it.", "The defect's own relaxation in HSE06 gained 0.13 eV at +5, 0.10 eV at +4, 0.11 eV at +3, 0.12 eV at +2, 0.12 eV at +1, 0.08 eV at 0 and 0.05 eV at −1.", "The following capture's numbers are only for information, and aren't settled, since one of its two states isn't counted as stable. At a charge of −1 the defect can capture a hole from the valence-band top, which frees 2.74 eV. The atoms then move, by 2.4 amu^½ Å in mass-weighted distance, and give 0.78 eV to phonons, so the emission peaks at 1.96 eV. Of that relaxation, 0.37 eV is the correction for the cell's size, mostly for the ions' polarisation beyond it. The motion and its forces are only those within the cell. By the forces that set off that motion, the phonons' mean energy is 66 meV, and so the Huang–Rhys factor is 12. That makes the band 0.53 eV wide at half its height in the cold, and 0.58 eV at 300 K. The two states' parabolas cross 1.2 eV up, which is the classical barrier to capture without light. Any error in HSE06's gap passes into these energies. This capture is at the level (0/−1), 2.74 eV above the valence-band top and 0.59 eV below the conduction-band bottom. That isn't among the levels above, since the state at a charge of 0 misses being stable by 0.38 eV where it comes nearest. In that state, with one unpaired electron and 55% of the atoms' spin on one As, it has 1 O at 1.76 Å, and one O atom has moved 0.7 Å away from it.", "At a charge of +5 the correction for the cell's size is −0.2 eV. It takes the charge as a point, and hasn't been tested here at so high a charge, so what rests on that state is less sure than usual. No sure result came of the search for a distortion that traps an electron at a charge of +1, so a lower state at a charge of 0 may have been missed.", "These further numbers aren't settled. By HSE06's own states, at +5, +4, +3, +2, +1, 0 and −1, (+3/−1) lies 0.21 eV below the conduction-band bottom, and (+3/+2) lies 0.25 eV inside the conduction band.", "In such a compound of Ti, HSE06's gap may be too wide as well as too narrow, and the levels' depths err with it."], "on DD-RSH-CAM": ["Our DFT code then relaxed the perfect cell and seven of the defect's structures in DD-RSH-CAM, on the same lattice. The perfect cell's atoms hardly moved. The valence-band top is the perfect cell's highest level, moved by DD-RSH-CAM's step from its k-point to the true top, and the gap of 4.3 eV is DD-RSH-CAM's by our DFT code. DD-RSH-CAM's share of exact exchange falls from 100% at short range to 18% at long range, which is the inverse of the crystal's electronic permittivity, and is half way between at 0.3 Å. Where a band edge is made of d levels whose shell isn't full, DD-RSH-CAM's gap can be far too wide: by 1 to 3 eV in the monoxides from MnO to NiO (Liu et al., 2020, J. Phys.: Condens. Matter 32, 015502). In our tests it is 0.7 eV too wide in TiO₂, whose shell is empty, and in LiCoO₂, whose cobalt has no moment, it is 6.5 eV where HSE06 gives 4.2.", "At each structure's end our DFT code searched for a lower electronic state, with the net spin free. The atoms were held in that search, so it can miss a state that is lower only once they have moved. For the states that count it found none more than 0.03 eV lower.", "With r²SCAN, VASP also relaxed the states that are stable or nearly so in a larger supercell, of 130 atoms whose images lie 12.4 Å apart, and corrected them likewise. That changed their energies by −0.60 eV at +5, −0.05 eV at +4, −0.17 eV at +3, −0.10 eV at +2, −0.11 eV at +1, −0.33 eV at 0 and −0.31 eV at −1. DD-RSH-CAM wasn't run in that cell, and its energies at those charges are given the same changes. A still larger cell might move a level by up to as much again, either way. Any other charge takes the change of the nearest one that was repeated.", "As the Fermi level rises through the gap, the defect's charge goes from +5 to +3, then −1. (+5/+3) lies 2.30 eV above the valence-band top and 1.96 eV below the conduction-band bottom. It takes more than one electron at once (negative U), and there the charge +4 lies 0.84 eV higher. (+3/−1) lies 3.69 eV above the valence-band top and 0.58 eV below the conduction-band bottom. It takes more than one electron at once (negative U), and there the charge +2 lies 0.40 eV higher, +1 lies 0.22 eV higher and 0 lies 0.38 eV higher.", "Counting from the valence-band top, the study from r²SCAN's energies, in HSE06's gap of 3.3 eV, has (+5/+3) at 1.60 eV; (+3/−1) at 2.98 eV. That puts (+5/+3) 1.73 eV and (+3/−1) 0.35 eV below HSE06's conduction-band bottom.", "At a charge of −1, it has 1 O at 1.83 Å. At a charge of +3, it has 4 O at 1.86 Å, and one Sr atom has moved 1.0 Å away from it. At a charge of +5, it has 5 O at 1.66 to 1.79 Å, and one Sr atom has moved 0.8 Å away from it.", "At a charge of +1 it can rearrange, but the best such structure that was found misses being stable by 0.22 eV where it comes nearest: it has 4 O at 2.08 to 2.15 Å, and 2 Sr atoms have moved 0.7 Å away from it.", "The defect's own relaxation in DD-RSH-CAM gained 0.26 eV at +5, 0.15 eV at +4, 0.17 eV at +3, 0.17 eV at +2, 0.17 eV at +1, 0.13 eV at 0 and 0.11 eV at −1.", "The following capture's numbers are only for information, and aren't settled, since one of its two states isn't counted as stable. At a charge of −1 the defect can capture a hole from the valence-band top, which frees 3.31 eV. The atoms then move, by 2.2 amu^½ Å in mass-weighted distance, and give 0.80 eV to phonons, so the emission peaks at 2.51 eV. Of that relaxation, 0.39 eV is the correction for the cell's size, mostly for the ions' polarisation beyond it. The motion and its forces are only those within the cell. By the forces that set off that motion, the phonons' mean energy is 67 meV, and so the Huang–Rhys factor is 12. That makes the band 0.55 eV wide at half its height in the cold, and 0.59 eV at 300 K. The two states' parabolas cross 2.0 eV up, which is the classical barrier to capture without light. Any error in DD-RSH-CAM's gap passes into these energies. This capture is at the level (0/−1), 3.31 eV above the valence-band top and 0.96 eV below the conduction-band bottom. That isn't among the levels above, since the state at a charge of 0 misses being stable by 0.38 eV where it comes nearest. In that state, with one unpaired electron and 55% of the atoms' spin on one As, it has 1 O at 1.74 Å, and one O atom has moved 0.7 Å away from it.", "At a charge of +5 the correction for the cell's size is −0.2 eV. It takes the charge as a point, and hasn't been tested here at so high a charge, so what rests on that state is less sure than usual. No sure result came of the search for a distortion that traps an electron at a charge of +1, so a lower state at a charge of 0 may have been missed."]}, "run_times": ["HSE06 single point, with a search for lower states, in our DFT code, 2 runs (60 to 61 atoms): 207 to 341 s each on 8 vCPUs (AMD EPYC, Intel Xeon).", "HSE06 relaxation, with a search for lower states, in our DFT code, 9 runs (60 to 61 atoms): 83 to 2,132 s each on 8 vCPUs (AMD EPYC, Intel Xeon).", "HSE06 band edges of the host in our DFT code (5 atoms): 6 s on 16 vCPUs (AMD EPYC).", "DD-RSH-CAM single point, with a search for lower states, in our DFT code, 2 runs (60 to 61 atoms): 357 to 386 s each on 8 vCPUs (AMD EPYC).", "DD-RSH-CAM relaxation, with a search for lower states, in our DFT code, 9 runs (60 to 61 atoms): 120 to 2,709 s each on 8 vCPUs (AMD EPYC, Intel Xeon).", "DD-RSH-CAM band edges of the host in our DFT code (5 atoms): 7 s on 16 vCPUs (AMD EPYC).", "HSE06 single point of a reference in our DFT code (2 atoms): 57 s on 8 vCPUs (AMD EPYC).", "r²SCAN single point, with a search for lower states, in our DFT code, 4 runs (60 to 61 atoms): 33 to 62 s each on 8 vCPUs (AMD EPYC, Intel Xeon).", "r²SCAN single point of a reference in our DFT code (2 atoms): 6 s on 8 vCPUs (AMD EPYC).", "G₀W₀ of the host in our DFT code (5 atoms): 16 s on 16 vCPUs (Intel Xeon).", "G₀W₀ of a doped supercell in our DFT code, 2 runs (61 atoms): 34 s each on 16 vCPUs (AMD EPYC)."]}